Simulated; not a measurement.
{"formula": "NbWMo", "space_group": "Fmm2", "property": "relaxed structure and formation energy", "method": {"name": "r²SCAN", "program": "dft", "known_error": "On alloys and other crystals with few anions or none in our tests, it missed measured formation enthalpies by 0.05 eV per atom and volumes by 1.5% on average. Its competing phases and elements may have used any of our builds. Put on one zero, their energies agreed within 0.13 meV per atom in nine of ten, but about one magnetic run in fifty ended in another state."}, "notes": ["A learned potential took the relaxation's first steps, and DFT finished it. No distortion of lower symmetry was looked for, except any that an order of spins or orbitals brings, so the crystal may be unstable against one.", "The values with spin–orbit coupling rest on a further run, with no atom moved. All the others leave it out.", "The hull is built from a list of measured and predicted phases of these elements, in the same method. Most of those were relaxed by a learned potential and then loosely by DFT, which in a few left the potential's cell as it was.", "In our tests the cohesive energies of 22 transition metals missed by 0.4 eV per atom on average, and a compound carries its elements' errors in proportion.", "The states at the Fermi level are averaged over about 0.1 eV.", "The formation energy is relative to bcc Nb, bcc W and bcc Mo.", "The relaxed crystal is itself among the listed phases, one from the Materials Project."], "structure": {"cell": {"a": 3.196, "b": 4.539, "c": 13.573}, "sites": [["Nb", "4a", 0, 0, 0], ["W", "4a", 0, 0, 0.3298], ["Mo", "4a", 0, 0, 0.6693]], "relaxed_in": "r²SCAN", "before_relaxation": {"source": "a calculated one from the Materials Project", "space_group": "Fmm2", "cell": {"a": 3.209, "b": 4.546, "c": 13.616}, "sites": [["Nb", "4a", 0, 0, 0], ["W", "4a", 0, 0, 0.3294], ["Mo", "4a", 0, 0, 0.6696]]}}, "values": {"formation_energy_eV_per_atom": -0.059, "energy_above_hull_meV_per_atom": 48, "cohesive_energy_eV_per_atom": 6.74, "band_gap_eV": 0.0, "states_at_fermi_level_per_eV_per_atom": 0.48, "unenhanced_sommerfeld_coefficient_mJ_per_K2_per_mol_of_atoms": 1.13, "density_g_per_cm3": 12.57, "volume_Å3_per_atom": 16.41, "magnetic_order": "none", "formation_energy_with_spin_orbit_eV_per_atom": -0.053, "band_gap_with_spin_orbit_eV": 0.0, "states_at_fermi_level_with_spin_orbit_per_eV_per_atom": 0.47, "dimensions_of_bonding": 3, "is_polar": true, "nearest_neighbours_Å": {"W–Mo": 2.7, "Nb–Nb": 2.78}, "neighbours": {"Nb": "6 Nb (4 at 2.78 and 2 at 3.20 Å), 4 Mo (2 at 2.80 and 2 at 3.23 Å) and 4 W (2 at 2.81 and 2 at 3.24 Å)", "W": "4 Mo (2 at 2.70 and 2 at 3.15 Å), 6 W (4 at 2.78 and 2 at 3.20 Å) and 4 Nb (2 at 2.81 and 2 at 3.24 Å)", "Mo": "4 W (2 at 2.70 and 2 at 3.15 Å), 6 Mo (4 at 2.78 and 2 at 3.20 Å) and 4 Nb (2 at 2.80 and 2 at 3.23 Å)"}, "lowest_mixture_of_other_formulas": [{"formula": "Nb3W2Mo3", "space_group": "Immm", "share_of_atoms": 0.762, "formation_energy_eV_per_atom": -0.117, "structure_is_by_analogy": true}, {"formula": "NbW5", "space_group": "Cmmm", "share_of_atoms": 0.143, "formation_energy_eV_per_atom": -0.05, "structure_is_from": "Alexandria"}, {"formula": "NbWMo2", "space_group": "Fm-3m", "share_of_atoms": 0.095, "formation_energy_eV_per_atom": -0.107, "structure_is_from": "OQMD"}], "energy_above_that_mixture_meV_per_atom": 48}, "notes_on_the_results": {"notes": ["Another structure of this formula, one from Alexandria in space group I4mm, lies 33 meV per atom below the crystal. That structure has a formation energy of −0.092 eV per atom and 16.4 Å³ per atom, and is listed with 3 atoms in its primitive cell. On its own mesh of k-points, that structure's gap is zero in r²SCAN.", "No lower state came from starting with parallel or opposed spins."]}, "run_times": {"relaxation_and_ground_state": ["r²SCAN single point, 10 runs: from 7 s (3 atoms, 768 k-points, light settings) to 28 s (3 atoms, 648 k-points, spin-polarised, light settings) on 4 vCPUs, summing to 2.7 min.", "r²SCAN single point (6 atoms, 384 k-points, spin-polarised, light settings): 3 s on one H100 GPU.", "r²SCAN relaxation (3 atoms, 768 k-points, 7 steps): 4 s on one H100 GPU.", "r²SCAN relaxation (3 atoms, 4,608 k-points, 7 steps): 17 s on 16 vCPUs (Intel Xeon).", "r²SCAN single point with band energies (3 atoms, 945 k-points, bands at 711 k-points): 38 s on 4 vCPUs (Intel Xeon Platinum 8488C).", "r²SCAN single point with density of states (3 atoms, 3,087 k-points): 60 s on 4 vCPUs (AMD EPYC 7R32).", "r²SCAN+SOC single point with density of states (3 atoms, 3,087 k-points): 71 s on 16 vCPUs (Intel Xeon).", "Together these used 41 vCPU-minutes and 7 s of an H100."]}}